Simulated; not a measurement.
{"formula": "Y2Pd5In", "space_group": "I4mm", "property": "electric field gradients and quadrupole couplings", "method": {"name": "r²SCAN", "program": "our DFT code", "known_error": "In our tests on 74 crystals, 83 quadrupole couplings of various elements lay typically 10% from the measured ones, and within 25% four times in five, though small ones can be far off."}, "notes": ["The gradients are for atoms at rest. Vzz is the tensor's principal value of largest size. A coupling is the size of eQVzz/h, for the isotope's tabulated quadrupole moment Q (Stone, IAEA, INDC(NDS)-0833, 2021). A site's number counts its element's sites in the structure's order.", "Spin–orbit coupling is left out, which can move the gradients at and beside In. In our tests it moved some heavy elements' by next to nothing, and Bi's in Bi₂Se₃ by over half."], "caution": "Some of these results are doubtful; see the notes after them.", "structure": {"cell": {"a": 6.331, "c": 7.353}, "sites": [["Y", "4b", 0, 0.5, 0], ["Pd", "2a", 0, 0, 0.0183], ["Pd", "8c", 0.2218, 0.2218, 0.7403], ["In", "2a", 0, 0, 0.4094]], "relaxed_in": "r²SCAN", "starting_structure": "a calculated one from the Alexandria database"}, "values": {"sites": {"Y": {"Vzz_1e21_V_per_m2": -2.74, "asymmetry": 0.74}, "Pd1": {"Vzz_1e21_V_per_m2": -1.95, "asymmetry": 0.0, "isotope": "105Pd", "quadrupole_coupling_size_MHz": 31.1, "highest_NQR_line_MHz": 9.32}, "Pd2": {"Vzz_1e21_V_per_m2": -10.8, "asymmetry": 0.55, "isotope": "105Pd", "quadrupole_coupling_size_MHz": 173, "highest_NQR_line_MHz": 49.2}, "In": {"Vzz_1e21_V_per_m2": 6.11, "asymmetry": 0.0, "Vzz_axis": "along c (towards a neighbouring Pd)", "isotope": "115In", "quadrupole_coupling_size_MHz": 114, "highest_NQR_line_MHz": 19.0}}}, "ground_state": {"method": "r²SCAN", "program": "our DFT code", "energy_above_hull_meV_per_atom": 95, "magnetic_order": "none"}, "notes_on_the_results": {"notes": ["By Löwdin's projections, In's p orbital along the axis of Vzz holds 0.77 electrons, and the two across it 0.86 each on average. These counts move charge from anions to cations, so they compare only between sites with like neighbours, and to about 0.03 electron. In our tests an imbalance of under 0.2 electron followed the gradient poorly.", "The gradient at Pd1 and Pd2 is what is left of large parts that cancel. In our repeats of gradients over 0.3 × 10²¹ V/m² that passed our other checks, our DFT code's and VASP's sizes differed by over a quarter at 3 of 36 sites of Pd and 12 of 55 of Pt.", "At Y, Pd1 and Pd2, a coarser mesh of k-points may change the gradient by up to a quarter, or by 0.04 × 10²¹ V/m² where it is small."]}, "run_times": {"this_property": ["Our DFT code, r²SCAN single point with electric field gradients (8 atoms, 14×14×14 k-mesh): 18 s on 16 vCPUs (AMD EPYC).", "Our DFT code, r²SCAN single point with electric field gradients (8 atoms, 11×11×11 k-mesh): 68 s on 4 vCPUs (Intel Xeon).", "Our DFT code, r²SCAN single point (8 atoms, 576 k-points): 40 s on 4 vCPUs (Intel Xeon).", "Together these used 12 vCPU-minutes."]}}